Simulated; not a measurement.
{"formula": "BaCO3", "space_group": "P2_1/m", "property": "electric field gradients and quadrupole couplings", "method": {"name": "r²SCAN", "program": "dft", "known_error": "In our tests on 74 crystals, 83 quadrupole couplings of various elements lay typically 10% from the measured ones, and within 25% four times in five, though small ones can be far off."}, "notes": ["The gradients are for atoms at rest. Vzz is the tensor's principal value of largest size. A coupling is the size of eQVzz/h, for the isotope's tabulated quadrupole moment Q (Stone, IAEA, INDC(NDS)-0833, 2021). A site's number counts its element's sites in the structure's order.", "The remaining notes are on the crystal's structure and ground state.", "The gap in r²SCAN is typically 20 to 30% too narrow, by our tests."], "caution": "Some of these results are doubtful; see the notes after them.", "values": {"sites": {"Ba": {"Vzz_1e21_V_per_m2": 4.99, "asymmetry": 0.78, "isotope": "137Ba", "quadrupole_coupling_size_MHz": 28.5, "highest_NQR_line_MHz": 15.6}, "C": {"Vzz_1e21_V_per_m2": 3.02, "asymmetry": 0.02}, "O1": {"Vzz_1e21_V_per_m2": 11.7, "asymmetry": 0.94, "Vzz_axis": "towards a neighbouring C", "isotope": "17O", "quadrupole_coupling_size_MHz": 7.23, "highest_NQR_line_MHz": 1.93}, "O2": {"Vzz_1e21_V_per_m2": -11.8, "asymmetry": 0.99, "isotope": "17O", "quadrupole_coupling_size_MHz": 7.28, "highest_NQR_line_MHz": 1.93}}}, "measured": ["Measured on BaCO3 (Pnma): field gradient asymmetry 0.33 (for Ba, by nuclear magnetic resonance).", "Measured on BaCO3 (Pnma): quadrupole coupling 17.4 MHz (for Ba, for ¹³⁷Ba, by nuclear magnetic resonance)."], "structure": {"cell": {"a": 4.553, "b": 5.298, "c": 6.88, "beta": 109.04}, "sites": [["Ba", "2e", 0.1045, 0.25, 0.2705], ["C", "2e", 0.499, 0.25, 0.7425], ["O", "2e", 0.784, 0.25, 0.8627], ["O", "4f", 0.36, 0.0395, 0.6779]], "relaxed_in": "r²SCAN", "starting_structure": "a calculated one from the Materials Project"}, "ground_state": {"method": "r²SCAN", "program": "dft", "energy_above_hull_meV_per_atom": 15, "magnetic_order": "none"}, "notes_on_the_results": {"notes": ["By Löwdin's projections, O1's p orbital along the axis of Vzz holds 1.43 electrons, and the two across it 1.72 each on average; O2's p orbital along the axis of Vzz holds 1.80 electrons, and the two across it 1.53 each on average. These counts move charge from anions to cations, so they compare only between sites with like neighbours, and to about 0.03 electron. In our tests such counts followed large changes of a gradient, but not always those of about 10%.", "Where the asymmetry is near 1, Vzz's sign and axis say little.", "The remaining notes are on the crystal's structure and ground state.", "The crystal's relaxation began in space group P2_1 with 10 atoms in the primitive cell, and ended within 0.03 Å of the higher symmetry of space group P2_1/m.", "The crystal lies 15 meV per atom above another structure of this formula, a measured one (COD 9013804) in space group Pnma."]}, "run_times": {"this_property": ["r²SCAN single point with electric field gradients (10 atoms, 240 k-points): 8 s on 4 vCPUs (AMD EPYC).", "r²SCAN single point (10 atoms, 240 k-points): 11 s on 4 vCPUs (AMD EPYC).", "Together these used 76 vCPU-seconds."]}}